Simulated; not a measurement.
{"formula": "Rb3Ce2AcTe6", "space_group": "C2/m", "property": "orbital make-up of the electronic states", "method": {"name": "r²SCAN+rVV10, with Löwdin's projections of the states", "program": "our DFT code", "known_error": "In our tests on 61 crystals, our DFT code and VASP agreed within 0.05 eV on a centre and 1 point on a share nine times in ten, but another choice of orbitals often changes a share by 10 to 60% of itself, and typically moves a centre by 0.1 eV, or by 0.3 for an early metal's d and 0.7 for a metal's p."}, "notes": ["Our DFT code projects the states on free atoms' orbitals, made orthogonal by Löwdin's method, and our own script averages over energy, so counts and shares are approximate.", "A shell's centre is the mean energy of the middle 80% of its filled states, over all its element's atoms, and its marks are the means around their 10% and 90% points. Its count includes its share of the bonds, so a formally empty shell has one too.", "Energies are from the valence-band top, and states are counted down to −12 eV, or −17 for Rb 4p, Ce 5d, Ac 6d, Te 5s and Te 5p. A shell may have gaps between its marks, so its centre is a mean and needn't be a level. Weight in a distant band can pull a mark far out, and the centre too.", "The shares of the highest filled and the lowest empty state are means over any states that are degenerate with them. Those within 0.3 eV can differ, since a flatter band nearby can outweigh that state.", "The rest of the states lies in shells that aren't named, such as most elements' outer s, or in no orbital, as between the atoms. Most metals' empty p shells aren't projected on, so their neighbours' counts and shares take in part of that weight.", "The d shells of Ce and Ac are wide enough to take in part of the neighbours' states, so their weight in the filled states can be too high.", "The f shell of Ac is empty in the free atom, so its count is mixed in from other states, and its weight in the filled states depends much on the projection.", "These states are calculated without spin–orbit coupling, which would split Ce 4f, Rb 4p and Te 5p.", "The remaining notes are on the crystal's structure and ground state.", "r²SCAN leaves the 4f electron of trivalent Ce at the Fermi level, which can make an insulator a metal. A partly filled 4f shell has several states in r²SCAN, and a calculation can end in one that is up to 0.1 eV per atom above the lowest.", "r²SCAN+rVV10 can choose the wrong magnetic order, or give one to a crystal that really has none."], "caution": "The crystal's structure or ground state is in some doubt; see the notes after the results.", "structure": {"cell": {"a": 8.195, "b": 14.195, "c": 8.854, "beta": 107.99}, "sites": [["Rb", "2a", 0, 0, 0], ["Rb", "4g", 0, 0.3358, 0], ["Ce", "4h", 0, 0.167, 0.5], ["Ac", "2d", 0, 0.5, 0.5], ["Te", "4i", 0.2272, 0, 0.7102], ["Te", "8j", 0.2419, 0.3286, 0.7111]], "relaxed_in": "r²SCAN+rVV10", "starting_structure": "a calculated one from the Alexandria database"}, "values": {"filled_shells": {"Rb 4p": {"electrons_per_atom": 6.0, "centre_eV": -11.47, "lower_mark_eV": -11.6, "upper_mark_eV": -11.1}, "Ce 5d": {"electrons_per_atom": 1.7, "centre_eV": null, "lower_mark_eV": null, "upper_mark_eV": -1.7}, "Ce 4f": {"electrons_per_atom": 1.2, "centre_eV": -0.14, "lower_mark_eV": -1.4, "upper_mark_eV": 0.0}, "Ac 6d": {"electrons_per_atom": 1.8, "centre_eV": null, "lower_mark_eV": null, "upper_mark_eV": -1.6}, "Ac 5f": {"electrons_per_atom": 0.4, "centre_eV": -2.74, "lower_mark_eV": -10.2, "upper_mark_eV": -1.1}, "Te 5s": {"electrons_per_atom": 1.7, "centre_eV": -10.28, "lower_mark_eV": -10.9, "upper_mark_eV": -10.1}, "Te 5p": {"electrons_per_atom": 4.8, "centre_eV": -1.92, "lower_mark_eV": -2.8, "upper_mark_eV": -1.2}}, "shares_within_0.3_eV_of_the_valence_band_top_percent": {"Ce 4f": 100}, "shares_within_0.3_eV_of_the_conduction_band_bottom_percent": {"Ce 4f": 91, "Te 5p": 3, "Ce 5d": 2, "Ac 6d": 2, "the rest": 2}, "shares_of_the_highest_filled_state_percent": {"Ce 4f": 100}, "shares_of_the_lowest_empty_state_percent": {"Ce 4f": 91, "Ac 6d": 3, "Ce 5d": 3, "Te 5p": 1, "the rest": 2}}, "ground_state": {"method": "r²SCAN+rVV10", "program": "our DFT code", "energy_above_hull_meV_per_atom": 3, "magnetic_order": "antiferromagnetic"}, "notes_on_the_results": {"notes": ["Part of Ce 5d lies far down, among the s bands, which pull its lower mark down to −8.8 eV, and can pull its centre too, which comes out at −2.68 eV, so neither is given as a value.", "Part of Ac 6d lies far down, among the s bands, which pull its lower mark down to −10.3 eV, and can pull its centre too, which comes out at −3.11 eV, so neither is given as a value.", "The highest energy at which Rb 4p holds most of the states is −11.33 eV, and the next band begins 0.45 eV above that.", "The remaining notes are on the crystal's structure and ground state.", "Beside the open 4f shell of trivalent Ce, the gap in r²SCAN+rVV10 usually opens at the 4f levels, and one of this size was typically a third of HSE06's in our tests."]}, "run_times": {"this_property": ["Our DFT code, r²SCAN+rVV10 single point with density of states (12 atoms, 48 k-points, 448-point k-mesh for the density of states, spin-polarised): 5.2 min on 16 vCPUs (Intel Xeon)."]}}